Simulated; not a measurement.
{"series": "infrared bands: on bare α-Al₂O₃(0001): SiMe₃L dissociates at its bond to L", "what_changes": "the ligand L", "about": "These values are gathered from the members' own records, and the series may have further members that aren't given here. A pair of members is compared in the methods that have both. The methods disagree on it if two put it in opposite orders, each by more than any stated margin, and it's otherwise too close to tell if one is within that margin. Signs are counted likewise. A percentage is null where the mean size is within the margin. Agreement between methods doesn't show that they're right.", "quantities": [{"quantity": "the harmonic wavenumber of the mean umbrella of CH₃ on M, after the step, in cm⁻¹", "methods_and_checks": ["Plane-wave PAW DFT on slabs in VASP 6.6.1, with each method's force constants at its own minimum, for the atoms around the named group alone. In the quantity's name, M stands for an added group's central atom, A for one of the face's own atoms other than C, N, O or a chalcogen, and Hal for a halogen. A mean is over r²SCAN+rVV10's modes of that motion, by our code's assignment, whatever their phase or intensity, so neither it nor a highest mode need be where a member's band peaks. The other methods' modes are matched to those. Anharmonicity, which these values lack, lowers a stretch of H by about 4%, or more if it's hydrogen-bonded. Against 27 measured bands of groups on oxides and nitrides, mostly as powders or films, r²SCAN+rVV10's wavenumbers (with anharmonicity for stretches of H, and otherwise harmonic) are a median 1.5% off, or 27 cm⁻¹, with 11 too high. 25 are within 6%, and the worst is 9% off. Of 24 differences of 20 cm⁻¹ or more between like bands, 19 have the right sign, and their median error is 60%. 2 more measured bands couldn't be matched with a calculated one. 1 hadn't finished, and couldn't turn the verdict. That missed our marks, which were a median of 2.5%, nine in ten within 6%, four signs in five, and differences to 50%."], "members": [{"member": "Cl", "note": "Here it's the mean umbrella of CH₃ on Si. Its own record lists a doubt.", "r²SCAN+rVV10": 1265.0, "rev-vdW-DF2": 1235.0, "PBEsol": 1207.0}, {"member": "NMe₂", "note": "Here it's the mean umbrella of CH₃ on Si. Its own record lists a doubt.", "r²SCAN+rVV10": 1255.0, "rev-vdW-DF2": 1224.0, "PBEsol": 1198.0}], "agreement": {"margin": 10.0, "all methods": {"on_each_member's_sign": {"agree": 2, "disagree": 0}, "on_each_pair's_order": {"agree": 0, "disagree": 0, "too_close_to_tell": 1}}, "rev-vdW-DF2 against r²SCAN+rVV10": {"on_each_member's_sign": {"agree": 2, "disagree": 0}, "on_each_pair's_order": {"agree": 0, "disagree": 0, "too_close_to_tell": 1}, "mean_difference": -30.5, "mean_absolute_difference_as_percent_of_the_mean_size": 2.4, "mean_absolute_difference_in_changes_between_members_as_percent_of_their_mean_size": null}, "PBEsol against r²SCAN+rVV10": {"on_each_member's_sign": {"agree": 2, "disagree": 0}, "on_each_pair's_order": {"agree": 0, "disagree": 0, "too_close_to_tell": 1}, "mean_difference": -57.5, "mean_absolute_difference_as_percent_of_the_mean_size": 4.6, "mean_absolute_difference_in_changes_between_members_as_percent_of_their_mean_size": null}}}, {"quantity": "the harmonic wavenumber of the highest heavy-atom stretch of O on three A and M, after the step, in cm⁻¹", "methods_and_checks": ["Plane-wave PAW DFT on slabs in VASP 6.6.1, with each method's force constants at its own minimum, for the atoms around the named group alone. In the quantity's name, M stands for an added group's central atom, A for one of the face's own atoms other than C, N, O or a chalcogen, and Hal for a halogen. A mean is over r²SCAN+rVV10's modes of that motion, by our code's assignment, whatever their phase or intensity, so neither it nor a highest mode need be where a member's band peaks. The other methods' modes are matched to those. Anharmonicity, which these values lack, lowers a stretch of H by about 4%, or more if it's hydrogen-bonded. Against 27 measured bands of groups on oxides and nitrides, mostly as powders or films, r²SCAN+rVV10's wavenumbers (with anharmonicity for stretches of H, and otherwise harmonic) are a median 1.5% off, or 27 cm⁻¹, with 11 too high. 25 are within 6%, and the worst is 9% off. Of 24 differences of 20 cm⁻¹ or more between like bands, 19 have the right sign, and their median error is 60%. 2 more measured bands couldn't be matched with a calculated one. 1 hadn't finished, and couldn't turn the verdict. That missed our marks, which were a median of 2.5%, nine in ten within 6%, four signs in five, and differences to 50%."], "members": [{"member": "Cl", "note": "Here it's the highest heavy-atom stretch of O on three Al and Si. Its own record lists a doubt.", "r²SCAN+rVV10": 770.0, "rev-vdW-DF2": 738.0, "PBEsol": 739.0}, {"member": "NMe₂", "note": "Here it's the highest heavy-atom stretch of O on three Al and Si. Its own record lists a doubt.", "r²SCAN+rVV10": 712.0, "rev-vdW-DF2": 685.0, "PBEsol": 685.0}], "agreement": {"margin": 10.0, "all methods": {"on_each_member's_sign": {"agree": 2, "disagree": 0}, "on_each_pair's_order": {"agree": 1, "disagree": 0}}, "rev-vdW-DF2 against r²SCAN+rVV10": {"on_each_member's_sign": {"agree": 2, "disagree": 0}, "on_each_pair's_order": {"agree": 1, "disagree": 0}, "mean_difference": -29.5, "mean_absolute_difference_as_percent_of_the_mean_size": 4.0, "mean_absolute_difference_in_changes_between_members_as_percent_of_their_mean_size": 8.6}, "PBEsol against r²SCAN+rVV10": {"on_each_member's_sign": {"agree": 2, "disagree": 0}, "on_each_pair's_order": {"agree": 1, "disagree": 0}, "mean_difference": -29.0, "mean_absolute_difference_as_percent_of_the_mean_size": 3.9, "mean_absolute_difference_in_changes_between_members_as_percent_of_their_mean_size": 6.9}}}]}